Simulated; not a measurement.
{"layers_of": "O", "formula": "O", "series": "Only the coverage changes.", "face": "TiSi(210)", "about": "Part of a network of reactions for the thermal atomic layer deposition of TiSi on itself. The slab was cut from the crystal at rev-vdW-DF2's lattice (a = 6.520, b = 3.632, c = 4.994 Å), and is 8.2 Å thick, with its lowest 56% of atoms held and Si outermost. In rev-vdW-DF2 it had the lowest surface energy of 38 endings of 9 low-index faces that aren't polar, each in its smallest cell, at chemical potentials midway between those of the film's equilibria with its two neighbouring solids. In rev-vdW-DF2's tests of this slab with Cl, CO and an adatom, a finer k-mesh than the energies' moved an energy of adsorption by up to 0.005 eV (0.3%), a wider cell (where the site was the same) by 0.006 eV (0.4%), and more held layers by 0.03 eV (1.6%), where the percentages are of those energies' mean size.", "method": "Plane-wave PAW DFT in our DFT code. rev-vdW-DF2 made the structures and vibrations, from starts that learned potentials proposed, and r²SCAN+rVV10, optB88-vdW and RPBE are single points on those structures. optB88-vdW is close kin to rev-vdW-DF2, so their agreement shows little. RPBE has no dispersion, so it binds large fragments too weakly, to the slab and to each other. A star marks what is adsorbed. Energies are electronic, with no zero-point energy unless they say so. PET-MAD ran with D3 dispersion. The slab is Ti32Si32, with its lowest 36 atoms held, in a cell of 0.97 nm² by 22.5 Å, with a dipole correction. Its k-mesh is 2×2 shifted for structures and 3×3 shifted for energies, which are extrapolated from a Gaussian smearing of 0.2 eV. Each energy had a search for lower electronic states. rev-vdW-DF2's also tested for a magnet, and the other methods have spin only where it found one. Each layer is the lowest that was found with every copy whole and touching the slab, and with no atom of the slab over about 1.8 Å from its site. It has to repeat with the cell, so an order that doesn't fit is missed. Copies may not come within bonding distance, of about 1.25 single bonds, except by metal, Si or B atoms, or as bare P. Nothing here tests a layer against breaking up, or against a compound of the film.", "known_errors": ["Against 9 binding energies of H, O and small molecules on Ru, Rh and Ir, derived from measurements, the mean absolute error was 0.33 eV (29% of the mean size) in rev-vdW-DF2, 0.49 (43%) in r²SCAN+rVV10, 0.33 (29%) in optB88-vdW and 0.29 (25%) in RPBE. In rev-vdW-DF2, all of them were too strong. RPBE's error is mostly that of NH₃ and two alkanes, which it binds too weakly or not at all. In rev-vdW-DF2, 7 differences between them of over 0.2 eV (0.61 on average) were 25% off, and 100% had the right sign. So rev-vdW-DF2 missed our pass mark (0.2 eV and 25%, with differences under 50% off and 85% right in sign). Trends between faces are barely tested. No measured case had a halogen, a precursor or a large ligand, or was on Mo or a compound.", "Against the 7 densest layers seen in vacuum on Ru and Rh, the mean absolute error was 0.10 of a layer (17% of the mean size) in rev-vdW-DF2, 0.14 (23%) in r²SCAN+rVV10, 0.10 (17%) in optB88-vdW and 0.08 (14%) in RPBE. Ours end where one more molecule binds by under 30 kT, partly at assumed temperatures, and Cl's and Br's were 56% and 31% too dense in rev-vdW-DF2, though slow sticking may limit the measured ones. Against 2 measured falls of binding with coverage on Ru, the mean absolute error was 0.18 eV (41% of the mean size) in rev-vdW-DF2, 0.15 (34%) in r²SCAN+rVV10, 0.18 (40%) in optB88-vdW and 0.07 (16%) in RPBE. So rev-vdW-DF2 met our pass mark (20% in the layers, and 0.2 eV and 50% in the falls). No measured case was of a large ligand, or on Mo or a compound.", "For 42 random fragments and faces, a search twice as long from another seed differed by 0.010 eV a copy on average over 216 counts (4% of their mean change with coverage), and 0.24 at worst, where no atom of the slab had moved by over 0.8 Å. Where one had, it was 0.037 eV a copy on average over 69 counts (11% of their mean change with coverage), and 0.23 at worst.", "In 54 random cases with no spin in the narrower cells, VASP's r²SCAN+rVV10 gave the changes in a copy's mean energy with coverage within 0.011 eV of this program's on average (2.4% of their mean size), and 0.05 eV at worst."], "search": "At each count the learned potential PET-MAD began 64 to 128 relaxations, of ordered and random arrangements and of changes to the lowest. Another learned potential also ranked the lowest, with short anneals. DFT relaxed up to 4 of each count, and a lower one may exist.", "reaction": "½ O2(g) → O*", "how_to_read": "A further copy's energy is the mean for those added since the row before. Structures have z from the clean slab's highest atom. Only the last listed copy vibrates, with everything else still, and it needn't be a typical one.", "clean_face_in_rev-vdW-DF2": {"sides_Å": [[10.96, 0.0], [-4.55, 8.89]], "repeats_of_its_smallest_cell": 2, "work_function_eV": 4.59, "highest_atoms_Å": "Si 6.18 3.92 -0.66; Si 3.90 8.36 -0.66; Si 1.31 2.72 -0.66; Si -0.97 7.17 -0.66; Ti 3.59 3.91 -0.83; Ti 1.31 8.36 -0.83; Ti -0.22 0.63 -0.83; Ti -2.49 5.07 -0.83; Ti 5.59 6.35 -0.42; Ti 7.86 1.90 -0.42; Ti 0.66 5.27 -0.41; Ti 2.94 0.82 -0.42; Si 2.96 6.28 0.00; Si 5.24 1.83 0.00; Si -0.94 3.18 0.00; Si -3.21 7.63 0.00"}, "layers": [{"copies": 1, "per_nm²": 1.0, "each_further_copy_eV": {"rev-vdW-DF2": -4.04, "r²SCAN+rVV10": -4.12, "optB88-vdW": -4.11, "RPBE": -3.5, "range": "0.62 eV, 16% of their mean size (0.08 eV without RPBE)", "signs": "agree"}, "in_rev-vdW-DF2": {"copies_by_their_bonds": {"O to 1 Si and 2 Ti": 1}, "bonds_to_the_slab_Å": {"O–Si": "1.73", "O–Ti": "2.00 to 2.08"}, "mean_bader_charge_e": -1.43, "work_function_eV": 4.65, "largest_move_of_a_slab_atom_Å": 0.2, "the_last_copy's_wavenumbers_cm-1": "308 396 537", "structure_Å": "O 9.64 1.81 0.64"}}, {"copies": 4, "per_nm²": 4.1, "each_further_copy_eV": {"rev-vdW-DF2": -4.0, "r²SCAN+rVV10": -4.07, "optB88-vdW": -4.07, "RPBE": -3.44, "range": "0.63 eV, 16% of their mean size (0.07 eV without RPBE)", "signs": "agree"}, "mean_of_all_copies_eV": {"rev-vdW-DF2": -4.01, "r²SCAN+rVV10": -4.08, "optB88-vdW": -4.08, "RPBE": -3.46}, "in_rev-vdW-DF2": {"copies_by_their_bonds": {"O to 1 Si and 2 Ti": 4}, "bonds_to_the_slab_Å": {"O–Si": "1.73", "O–Ti": "1.98 to 2.09"}, "to_the_nearest_other_copy_Å": "4.99", "mean_bader_charge_e": -1.42, "work_function_eV": 4.74, "largest_move_of_a_slab_atom_Å": 0.27, "the_last_copy's_wavenumbers_cm-1": "309 415 537", "structure_Å": "O 1.67 6.74 0.64; O 3.95 2.30 0.64; O 7.38 6.31 0.64; O 9.65 1.86 0.64"}}, {"copies": 6, "per_nm²": 6.2, "each_further_copy_eV": {"rev-vdW-DF2": -3.79, "r²SCAN+rVV10": -3.97, "optB88-vdW": -3.88, "RPBE": -3.33, "range": "0.64 eV, 17% of their mean size (0.18 eV without RPBE)", "signs": "agree"}, "mean_of_all_copies_eV": {"rev-vdW-DF2": -3.94, "r²SCAN+rVV10": -4.04, "optB88-vdW": -4.01, "RPBE": -3.41}, "in_rev-vdW-DF2": {"copies_by_their_bonds": {"O to 1 Si and 2 Ti": 5, "O to 1 Si and 1 Ti": 1}, "bonds_to_the_slab_Å": {"O–Si": "1.64 to 1.73", "O–Ti": "1.88 to 2.10"}, "to_the_nearest_other_copy_Å": "2.40 to 4.36", "mean_bader_charge_e": -1.41, "work_function_eV": 5.01, "largest_move_of_a_slab_atom_Å": 0.42, "the_last_copy_is_bonded": "O to 1 Si and 2 Ti", "the_last_copy's_wavenumbers_cm-1": "360 408 533", "structure_Å": "O 7.51 6.11 0.66; O 1.66 6.74 0.65; O -2.18 8.69 1.30; O 6.21 8.13 0.70; O 9.60 1.86 0.64; O 3.97 2.35 0.62"}}, {"copies": 8, "per_nm²": 8.2, "each_further_copy_eV": {"rev-vdW-DF2": -3.69, "r²SCAN+rVV10": -3.85, "optB88-vdW": -3.76, "RPBE": -3.2, "range": "0.65 eV, 18% of their mean size (0.16 eV without RPBE)", "signs": "agree"}, "mean_of_all_copies_eV": {"rev-vdW-DF2": -3.87, "r²SCAN+rVV10": -4.0, "optB88-vdW": -3.95, "RPBE": -3.36}, "in_rev-vdW-DF2": {"copies_by_their_bonds": {"O to 1 Si and 2 Ti": 7, "O to 1 Si and 1 Ti": 1}, "bonds_to_the_slab_Å": {"O–Si": "1.63 to 1.72", "O–Ti": "1.90 to 2.20"}, "to_the_nearest_other_copy_Å": "2.42 to 3.13", "mean_bader_charge_e": -1.42, "work_function_eV": 5.17, "largest_move_of_a_slab_atom_Å": 0.54, "the_last_copy_is_bonded": "O to 1 Si and 2 Ti", "the_last_copy's_wavenumbers_cm-1": "269 447 547", "structure_Å": "O 9.49 1.82 0.63; O -2.17 8.80 1.34; O 6.18 8.15 0.77; O 4.15 5.48 0.69; O 7.57 6.18 0.64; O 1.61 6.81 0.68; O -0.91 4.55 0.70; O 6.29 1.05 0.75"}}, {"copies": 10, "per_nm²": 10.3, "mean_of_all_copies_eV": {"rev-vdW-DF2": -3.87, "r²SCAN+rVV10": -4.0, "optB88-vdW": -3.95, "RPBE": -3.33}, "in_rev-vdW-DF2": {"copies_by_their_bonds": {"O to 1 Si and 2 Ti": 7, "O to 1 Si and 1 Ti": 2, "O to 1 Si and 3 Ti": 1}, "bonds_to_the_slab_Å": {"O–Si": "1.60 to 1.71", "O–Ti": "1.88 to 2.25"}, "to_the_nearest_other_copy_Å": "2.41 to 2.82", "copies_under_a_slab_atom": 1, "mean_bader_charge_e": -1.42, "work_function_eV": 5.31, "largest_move_of_a_slab_atom_Å": 0.95, "the_last_copy_is_bonded": "O to 1 Si and 2 Ti", "the_last_copy's_wavenumbers_cm-1": "269 451 620", "structure_Å": "O 8.53 3.75 0.77; O 6.58 1.96 1.61; O 5.90 1.32 -0.65; O 4.50 0.08 0.93; O 0.14 4.17 1.28; O 3.85 2.46 0.68; O 1.68 6.76 0.63; O 9.71 1.66 0.57; O 7.19 6.26 0.74; O -3.23 8.99 0.77"}}, {"copies": 12, "per_nm²": 12.3, "mean_of_all_copies_eV": {"rev-vdW-DF2": -3.8, "r²SCAN+rVV10": -3.93, "optB88-vdW": -3.9, "RPBE": -3.26}, "in_rev-vdW-DF2": {"copies_by_their_bonds": {"O to 1 Si and 2 Ti": 6, "O to 1 Si and 1 Ti": 3, "O to 1 Si and 3 Ti": 2, "O to 2 Si and 1 Ti": 1}, "bonds_to_the_slab_Å": {"O–Si": "1.60 to 1.83", "O–Ti": "1.92 to 2.27"}, "to_the_nearest_other_copy_Å": "2.44 to 2.82", "copies_under_a_slab_atom": 2, "mean_bader_charge_e": -1.45, "work_function_eV": 5.39, "largest_move_of_a_slab_atom_Å": 1.0, "the_last_copy_is_bonded": "O to 1 Si and 2 Ti", "the_last_copy's_wavenumbers_cm-1": "311 387 663", "structure_Å": "O 6.39 1.02 0.73; O -2.29 8.90 1.54; O 0.14 4.22 1.54; O -3.39 8.21 -0.57; O 8.31 3.62 0.95; O 9.85 1.71 0.66; O 6.58 6.87 1.42; O -0.86 3.99 -0.67; O -1.90 6.41 0.52; O 1.59 6.78 0.69; O 4.05 5.40 0.80; O 3.88 2.32 0.69"}}, {"copies": 14, "per_nm²": 14.4, "mean_of_all_copies_eV": {"rev-vdW-DF2": -3.79, "r²SCAN+rVV10": -3.93, "optB88-vdW": -3.88, "RPBE": -3.23}, "in_rev-vdW-DF2": {"copies_by_their_bonds": {"O to 1 Si and 2 Ti": 9, "O to 1 Si and 1 Ti": 3, "O to 1 Si and 3 Ti": 2}, "bonds_to_the_slab_Å": {"O–Si": "1.59 to 1.72", "O–Ti": "1.87 to 2.24"}, "to_the_nearest_other_copy_Å": "2.37 to 2.82", "copies_under_a_slab_atom": 2, "mean_bader_charge_e": -1.41, "work_function_eV": 5.51, "largest_move_of_a_slab_atom_Å": 1.03, "the_last_copy_is_bonded": "O to 1 Si and 2 Ti", "the_last_copy's_wavenumbers_cm-1": "353 399 595", "structure_Å": "O 7.22 6.19 0.64; O 4.30 6.54 1.23; O -3.27 8.96 0.79; O 9.56 1.48 0.69; O 6.48 1.78 1.63; O 1.46 6.76 0.53; O 8.27 3.60 1.02; O 4.42 -0.05 0.91; O 2.52 4.66 0.78; O 5.76 1.30 -0.65; O -0.92 3.74 -0.64; O 0.05 3.80 1.68; O 3.74 2.31 0.68; O -1.11 5.97 0.36"}}, {"copies": 17, "per_nm²": 17.4, "mean_of_all_copies_eV": {"rev-vdW-DF2": -3.72, "r²SCAN+rVV10": -3.88, "optB88-vdW": -3.82, "RPBE": -3.14}, "in_rev-vdW-DF2": {"copies_by_their_bonds": {"O to 1 Si and 2 Ti": 10, "O to 1 Si and 1 Ti": 4, "O to 1 Si and 3 Ti": 3}, "bonds_to_the_slab_Å": {"O–Si": "1.58 to 1.74", "O–Ti": "1.86 to 2.12"}, "to_the_nearest_other_copy_Å": "2.38 to 2.57", "copies_under_a_slab_atom": 3, "mean_bader_charge_e": -1.4, "work_function_eV": 5.62, "largest_move_of_a_slab_atom_Å": 1.04, "the_last_copy_is_bonded": "O to 1 Si and 2 Ti", "the_last_copy's_wavenumbers_cm-1": "379 447 793", "structure_Å": "O 1.36 6.67 0.40; O 7.16 6.09 0.72; O 7.32 -0.01 0.33; O 3.49 2.21 0.68; O 9.41 1.56 0.62; O -3.33 8.23 -0.66; O 0.03 3.80 1.57; O 6.20 2.13 1.74; O -2.40 8.54 1.62; O 4.56 -0.01 0.93; O 8.23 3.65 1.10; O -1.23 5.96 0.29; O 5.66 1.51 -0.65; O -1.08 3.75 -0.71; O 2.37 4.54 0.72; O 4.12 6.34 1.32; O 5.88 8.18 0.99"}}, {"copies": 19, "per_nm²": 19.5, "mean_of_all_copies_eV": {"rev-vdW-DF2": -3.73, "r²SCAN+rVV10": -3.89, "optB88-vdW": -3.84, "RPBE": -3.16}, "in_rev-vdW-DF2": {"copies_by_their_bonds": {"O to 1 Si and 2 Ti": 10, "O to 1 Si and 1 Ti": 4, "O to 2 Si and 2 Ti": 2, "O to 1 Si and 3 Ti": 2, "O to 2 Si and 3 Ti": 1}, "bonds_to_the_slab_Å": {"O–Si": "1.58 to 2.05", "O–Ti": "1.86 to 2.42"}, "to_the_nearest_other_copy_Å": "2.34 to 2.70", "copies_under_a_slab_atom": 5, "mean_bader_charge_e": -1.42, "work_function_eV": 4.92, "moment_of_the_cell_μB": 0.57, "largest_move_of_a_slab_atom_Å": 1.53, "the_last_copy_is_bonded": "O to 1 Si and 1 Ti", "the_last_copy's_wavenumbers_cm-1": "263 498 814", "structure_Å": "O 7.24 6.24 0.84; O -3.37 8.88 0.59; O 4.32 -0.09 0.96; O 1.03 6.50 0.74; O 8.21 3.13 0.73; O 5.74 4.22 0.37; O 2.25 4.57 1.21; O 5.25 7.71 0.15; O 2.79 8.05 0.69; O 5.96 1.25 -0.41; O 3.63 5.89 -0.26; O 3.91 6.27 2.22; O 9.46 1.22 1.62; O 8.53 0.70 -0.90; O 3.70 2.26 0.74; O 6.24 1.56 2.07; O -1.38 5.33 -0.12; O -0.51 2.64 -0.49; O -0.24 3.77 1.79"}}, {"copies": 21, "per_nm²": 21.5, "mean_of_all_copies_eV": {"rev-vdW-DF2": -3.68, "r²SCAN+rVV10": -3.83, "optB88-vdW": -3.78, "RPBE": -3.1}, "in_rev-vdW-DF2": {"copies_by_their_bonds": {"O to 1 Si and 2 Ti": 12, "O to 1 Si and 1 Ti": 5, "O to 1 Si and 3 Ti": 2, "O to 2 Si and 2 Ti": 1, "O to 2 Si and 3 Ti": 1}, "bonds_to_the_slab_Å": {"O–Si": "1.58 to 2.00", "O–Ti": "1.83 to 2.36"}, "to_the_nearest_other_copy_Å": "2.36 to 2.57", "copies_under_a_slab_atom": 7, "mean_bader_charge_e": -1.41, "work_function_eV": 5.17, "largest_move_of_a_slab_atom_Å": 1.7, "the_last_copy_is_bonded": "O to 1 Si and 1 Ti", "the_last_copy's_wavenumbers_cm-1": "262 560 762", "structure_Å": "O -0.42 2.88 -0.57; O 6.39 2.08 1.56; O -1.21 5.49 0.00; O -0.02 3.89 1.72; O 4.86 4.07 0.45; O 8.99 0.74 -0.91; O 5.58 1.44 -0.69; O 2.72 8.61 0.34; O -2.91 7.25 -0.44; O -1.92 7.82 1.84; O 0.97 0.86 0.14; O 6.44 7.74 1.92; O 4.73 -0.02 1.09; O 1.13 6.56 0.55; O 3.79 6.39 1.94; O 5.19 7.45 -0.12; O 2.40 4.57 0.78; O 3.43 1.98 0.71; O 8.40 3.38 0.54; O 7.25 5.49 1.27; O 9.58 1.50 1.73"}}], "denser_layers": "With 22 copies PET-MAD's relaxations left no such layer: two copies came within bonding distance (18 starts); one of the slab's atoms left its site (14 starts). DFT didn't try that count. So the last row is where the search ended, and a real layer may saturate before or after it.", "unevenness": "In rev-vdW-DF2 these counts lie above patches of a thinner and a denser layer: 17 (0.47 eV a cell). Either the copies gather into islands, or the denser layer rebuilds the face, or the cell or the search missed a lower arrangement.", "lower_structures": ["In rev-vdW-DF2, with 17 in the cell, a start in which one of the slab's atoms left its site ended 0.41 eV a cell lower, so that layer is at best metastable.", "In rev-vdW-DF2, with 19 in the cell, a start in which one of the slab's atoms left its site ended 0.47 eV a cell lower, so that layer is at best metastable."], "whether_the_methods_agree_on_further_copies": {"margin_eV": 0.05, "on_each_member's_sign": {"agree": 4, "disagree": 0}, "on_each_pair's_order": {"agree": 5, "disagree": 0, "too_close_to_tell": 1}}, "doubts": ["Some of these results are doubtful; see the notes after them."], "notes_on_the_results": {"doubts": ["With 10, 12, 14, 17, 19, 21 in the cell, atoms of the slab move by up to 1.7 Å, which the listed structures don't show. So those energies include a lifting of atoms or a rebuilding of the face, which wasn't searched for itself. They can lie several eV a cell above the lowest, so no further copy's energy is listed between such a row and the next.", "With 21 in the cell, the slab's top atoms have slid sideways together, by up to 0.4 Å. Whether a thicker slab would do so wasn't tested."]}, "run_times": ["a search for a fragment's layers with the learned potential PET-MAD (87 atoms): 4,019 s on 16 vCPUs (AMD EPYC).", "anneals by molecular dynamics, and relaxations with a learned potential, and not DFT, 10 runs (65 to 85 atoms): 99 to 204 s each on one shared H100.", "relaxations with a learned potential, and not DFT, 10 runs (65 to 85 atoms): 1 to 3 s each on one shared H100.", "rev-vdW-DF2 relaxation of a slab in our DFT code, 40 runs (64 to 85 atoms): 28 to 253 s each on 16 vCPUs (AMD EPYC, Intel Xeon).", "rev-vdW-DF2 single point on a slab in our DFT code, with a search for lower electronic states, 12 runs (64 to 85 atoms): 15 to 818 s each on 16 vCPUs (AMD EPYC, Intel Xeon).", "r²SCAN+rVV10 single point on a slab in our DFT code, with a search for lower electronic states, 11 runs (64 to 85 atoms): 85 to 1,030 s each on 16 vCPUs (AMD EPYC, Intel Xeon).", "optB88-vdW single point on a slab in our DFT code, with a search for lower electronic states, 11 runs (64 to 85 atoms): 25 to 225 s each on 16 vCPUs (AMD EPYC, Intel Xeon).", "RPBE single point on a slab in our DFT code, with a search for lower electronic states, 11 runs (64 to 85 atoms): 21 to 605 s each on 16 vCPUs (AMD EPYC, Intel Xeon).", "rev-vdW-DF2 force constants of an adsorbate by finite differences in our DFT code, 10 runs (65 to 85 atoms): 47 to 205 s each on 16 vCPUs (AMD EPYC, Intel Xeon)."]}